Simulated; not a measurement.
{"formula": "ZrRh2Zn", "space_group": "P4/mmm", "property": "orbital make-up of the electronic states", "method": {"name": "r²SCAN, with Löwdin's projections of the states", "program": "our DFT code", "known_error": "In our tests on 61 crystals, our DFT code and VASP agreed within 0.05 eV on a centre and 1 point on a share nine times in ten, but another choice of orbitals often changes a share by 10 to 60% of itself, and typically moves a centre by 0.1 eV, or by 0.3 for an early metal's d and 0.7 for a metal's p."}, "notes": ["Our DFT code projects the states on free atoms' orbitals, made orthogonal by Löwdin's method, and our own script averages over energy, so counts and shares are approximate.", "A shell's centre is the mean energy of the middle 80% of its filled states, over all its element's atoms, and its marks are the means around their 10% and 90% points. Its count includes its share of the bonds, so a formally empty shell has one too.", "In our tests against measurement (in arXiv:1505.05245 and arXiv:2007.11150), r²SCAN put the d states of Zn and Cd 1.6 to 3.2 eV too high.", "Energies are from the Fermi level, and states are counted down to −12 eV, or −17 for Zr 4d and Zn 3d. A shell may have gaps between its marks, so its centre is a mean and needn't be a level. Weight in a distant band can pull a mark far out, and the centre too.", "Densities of states are of both spins, and are converged to about 5%, except beside narrow peaks and in dips. Those at the Fermi level are averaged over about 0.1 eV, so beside a steep edge they take in its tail.", "The rest of the states lies in shells that aren't named, such as most elements' outer s, or in no orbital, as between the atoms. Most metals' empty p shells aren't projected on, so their neighbours' counts and shares take in part of that weight."], "structure": {"cell": {"a": 3.223, "c": 5.957}, "sites": [["Zr", "1a", 0, 0, 0], ["Rh", "2h", 0.5, 0.5, 0.2622], ["Zn", "1b", 0, 0, 0.5]], "relaxed_in": "r²SCAN", "starting_structure": "a calculated one from the Open Quantum Materials Database"}, "values": {"filled_shells": {"Zr 4d": {"electrons_per_atom": 2.9, "centre_eV": -3.13, "lower_mark_eV": -4.9, "upper_mark_eV": -1.0}, "Rh 4d": {"electrons_per_atom": 8.5, "centre_eV": -2.82, "lower_mark_eV": -4.5, "upper_mark_eV": -1.4}, "Zn 3d": {"electrons_per_atom": 10.0, "centre_eV": -7.33, "lower_mark_eV": -7.5, "upper_mark_eV": -6.8}}, "states_at_the_fermi_level_per_eV_per_atom": 0.38, "mean_states_per_eV_per_atom_in_ranges_from_the_fermi_level": {"−1.5 to 0 eV": 0.48, "−0.3 to 0 eV": 0.34, "0 to 0.3 eV": 0.34, "0 to 1.5 eV": 0.62}, "shares_at_the_fermi_level_percent": {"Rh 4d": 53, "Zr 4d": 19, "the rest": 28}, "states_at_the_fermi_level_per_eV_per_atom_of_its_element": {"Zr 4d": 0.29, "Rh 4d": 0.4, "Zn 3d": 0.002}}, "ground_state": {"method": "r²SCAN", "program": "our DFT code", "energy_above_hull_meV_per_atom": 70, "magnetic_order": "none"}, "notes_on_the_results": {"notes": ["Within 1.5 eV of the Fermi level the density of states, per eV and atom and averaged over about 0.1 eV, is highest (1.27) at the lower end of that range. Within 1.5 eV of the Fermi level it is lowest (0.29) at +0.30 eV.", "The remaining notes are on the crystal's structure and ground state.", "The crystal lies 70 meV per atom above another structure of this formula, one from the Materials Project in space group Fm-3m."]}, "run_times": {"this_property": ["Our DFT code, r²SCAN single point with density of states (4 atoms, 726 k-points, 4,400-point k-mesh for the density of states): 31 s on 4 vCPUs (Intel Xeon)."]}}